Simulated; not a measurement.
{"formula": "SrCaRu2Ge2", "space_group": "P4mm", "property": "plasma frequency and Fermi velocity", "method": {"name": "r²SCAN", "program": "The DFT code and BoltzTraP2 26.3.1", "known_error": "In our tests on 28 metals, its plasma frequencies missed the measured ones by 13% in the median and were mostly too high, most of all in the magnets Fe and FeSn, at 1.7 and 2.6 times the measured."}, "notes": ["BoltzTraP2 interpolated the bands from 360 irreducible k-points. The sums over the Fermi surface are at 300 K, without spin–orbit coupling. The plasma frequency is Drude's, unscreened. All electrons are taken to have one mean free path λ, which isn't calculated. Correlations that make electrons heavier are left out."], "values": {"plasma_frequency_eV": 1.74, "rms_fermi_velocity_1e5_m_per_s": 2.97, "resistivity_times_mean_free_path_1e-16_ohm_m2": 50.7, "lowest_plasma_frequency_eV": 0.87, "highest_plasma_frequency_eV": 2.05, "resistivity_times_mean_free_path_along_best_axis_1e-16_ohm_m2": 38.1, "resistivity_times_mean_free_path_along_worst_axis_1e-16_ohm_m2": 150}, "structure": {"cell": {"a": 4.353, "c": 6.946}, "sites": [["Sr", "1a", 0, 0, 0], ["Ca", "1b", 0.5, 0.5, 0.3769], ["Ru", "2c", 0.5, 0, 0.6711], ["Ge", "1a", 0, 0, 0.5011], ["Ge", "1b", 0.5, 0.5, 0.8461]], "relaxed_in": "r²SCAN", "starting_structure": "a calculated one from the Open Quantum Materials Database"}, "ground_state": {"method": "r²SCAN", "program": "dft", "energy_above_hull_meV_per_atom": 4, "magnetic_order": "none"}, "notes_on_the_results": {"notes": ["The plasma frequency is 2.05 eV in the ab plane and 0.87 along c, with a root mean square of 1.74. On their own k-mesh, these sums have 0.29 states per eV and atom at the Fermi level.", "The resistivity times λ is 38.1 × 10⁻¹⁶ Ω m² in the ab plane and 150 along c, with a harmonic mean of 50.7."]}, "run_times": {"this_property": ["r²SCAN single point with band energies, 2 runs (6 atoms, 384 k-points): 16 s (bands at 72 k-points) and 21 s (bands at 160 k-points) on 4 vCPUs (AMD EPYC).", "r²SCAN single point with band energies, 3 runs (6 atoms, 384 k-points): from 14 s (bands at 360 k-points) to 16 s (bands at 320 k-points) on 16 vCPUs (AMD EPYC), summing to 45 s.", "BoltzTraP2, band interpolation and Boltzmann transport, 3 runs (6 atoms, 6 bands): from 3 s (72 irreducible k-points) to 4 s (360 irreducible k-points) on 4 vCPUs (AMD EPYC), summing to 10 s.", "Together these used 15 vCPU-minutes."]}}